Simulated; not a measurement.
{"formula": "MgAg8Sn2", "space_group": "C2/m", "property": "relaxed structure and formation energy", "method": {"name": "r²SCAN", "program": "dft", "known_error": "On alloys and other crystals with few anions or none in our tests, it missed measured formation enthalpies by 0.05 eV per atom and volumes by 1.5% on average. Its competing phases and elements may have used any of our builds. Put on one zero, their energies agreed within 0.13 meV per atom in nine of ten, but about one magnetic run in fifty ended in another state."}, "notes": ["The values with spin–orbit coupling rest on a further run, with no atom moved. All the others leave it out.", "The hull is built from a list of measured and predicted phases of these elements, in the same method. Most of those were relaxed by a learned potential and then loosely by DFT, which in a few left the potential's cell as it was.", "In our tests the cohesive energies of 22 transition metals missed by 0.4 eV per atom on average, and a compound carries its elements' errors in proportion.", "The states at the Fermi level are averaged over about 0.1 eV.", "A label such as Ag1 counts that element's sites, in the structure's order.", "The formation energy is relative to hcp Mg, fcc Ag and grey Sn.", "Our list of phases has no other structure of this formula, so none was compared.", "r²SCAN puts grey tin, the reference for Sn, about 0.1 eV per atom too far below white tin, the metal (against the real difference in Mehl et al., arXiv:2010.07168). So a metal's formation energy can be about 0.1 eV too high for each Sn atom, as our fit to measured intermetallics also finds, with a wide scatter. That changes its energy above the hull only where elemental Sn is a competing phase."], "structure": {"cell": {"a": 15.372, "b": 4.173, "c": 6.62, "beta": 105.32}, "sites": [["Mg", "2a", 0, 0, 0], ["Ag", "4i", 0.0857, 0, 0.4537], ["Ag", "4i", 0.1775, 0, 0.9176], ["Ag", "4i", 0.3688, 0, 0.8175], ["Ag", "4i", 0.4563, 0, 0.2677], ["Sn", "4i", 0.277, 0, 0.3502]], "relaxed_in": "r²SCAN", "before_relaxation": {"source": "a calculated one from the Alexandria database", "space_group": "C2/m", "cell": {"a": 14.406, "b": 4.551, "c": 7.053, "beta": 113.94}, "sites": [["Mg", "2a", 0, 0, 0], ["Ag", "4i", 0.0858, 0, 0.4457], ["Ag", "4i", 0.1765, 0, 0.9015], ["Ag", "4i", 0.3643, 0, 0.8231], ["Ag", "4i", 0.4591, 0, 0.2657], ["Sn", "4i", 0.2783, 0, 0.3518]]}}, "values": {"formation_energy_eV_per_atom": -0.007, "energy_above_hull_meV_per_atom": 41, "cohesive_energy_eV_per_atom": 2.84, "band_gap_eV": 0.0, "states_at_fermi_level_per_eV_per_atom": 0.26, "unenhanced_sommerfeld_coefficient_mJ_per_K2_per_mol_of_atoms": 0.62, "density_g_per_cm3": 9.12, "volume_Å3_per_atom": 18.62, "magnetic_order": "none", "formation_energy_with_spin_orbit_eV_per_atom": -0.006, "band_gap_with_spin_orbit_eV": 0.0, "states_at_fermi_level_with_spin_orbit_per_eV_per_atom": 0.26, "dimensions_of_bonding": 3, "is_polar": false, "nearest_neighbours_Å": {"Ag–Ag": 2.86, "Ag–Sn": 2.87, "Mg–Ag": 2.92}, "neighbours": {"Mg": "12 Ag (2 at 2.92, 8 at 2.93 and 2 at 2.94 Å) [cuboctahedron]", "Ag1": "8 Ag at 2.86 to 3.02 Å, 1 Mg at 2.94 Å and 3 Sn (2 at 3.01 and 1 at 3.19 Å) [cuboctahedron]", "Ag2": "3 Sn (1 at 2.87 and 2 at 2.94 Å), 1 Mg at 2.92 Å and 8 Ag at 2.93 to 3.18 Å", "Ag3": "7 Ag at 2.89 to 3.18 Å, 2 Mg at 2.93 Å and 3 Sn (1 at 3.04 and 2 at 3.05 Å) [cuboctahedron]", "Ag4": "9 Ag at 2.89 to 3.01 Å, 2 Mg at 2.93 Å and 1 Sn at 2.95 Å [cuboctahedron]", "Sn": "10 Ag at 2.87 to 3.19 Å and 2 Sn at 3.14 Å [cuboctahedron]"}, "lowest_mixture_of_other_formulas": [{"formula": "Mg3Ag13", "space_group": "P4mm", "share_of_atoms": 0.485, "formation_energy_eV_per_atom": -0.098, "structure_is_by_analogy": true}, {"formula": "Ag", "share_of_atoms": 0.333}, {"formula": "Sn", "share_of_atoms": 0.182}], "energy_above_that_mixture_meV_per_atom": 41}, "notes_on_the_results": {"notes": ["DFT reaches this structure both by itself and after a learned potential has taken the relaxation's first steps. No distortion of lower symmetry was looked for, except any that an order of spins or orbitals brings, so the crystal may be unstable against one.", "No lower state came from starting with parallel spins."]}, "run_times": {"relaxation_and_ground_state": ["The learned potential PET-MAD, first guess at the structure, which DFT may not use (11 atoms): 13 s on 4 vCPUs (AMD EPYC).", "r²SCAN single point, 3 runs (11 atoms): from 15 s (196 k-points, light settings) to 49 s (48 k-points, spin-polarised) on 4 vCPUs, summing to 1.8 min.", "r²SCAN single point, 3 runs (11 atoms): from 8 s (450 k-points) to 15 s (196 k-points, spin-polarised, light settings) on 16 vCPUs, summing to 32 s.", "r²SCAN relaxation, 4 runs (11 atoms): from 9 s (80 k-points, 5 steps) to 26 s (450 k-points, 5 steps) on 16 vCPUs (AMD EPYC), summing to 66 s.", "r²SCAN single point with band energies (11 atoms, 225 k-points, bands at 296 k-points): 20 s on 16 vCPUs (AMD EPYC).", "r²SCAN single point with density of states (11 atoms, 135 k-points, 1,080-point k-mesh for the density of states): 12 s on 16 vCPUs (AMD EPYC).", "r²SCAN+SOC single point with density of states (11 atoms, 135 k-points, 1,080-point k-mesh for the density of states): 55 s on 16 vCPUs (AMD EPYC).", "Together these used 57 vCPU-minutes."]}}